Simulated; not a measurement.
{"material": "amorphous SiO₂", "defect": "V in place of Si", "method": "These results are calculated by density functional theory, in the hybrid HSE06 unless a key names another functional. The film is modelled by 6 periodic cells, with no surface, which were chosen from 12 for a low energy, a wide gap and few dangling bonds. First the learned potential PET-MAD-S 1.6 quenched them from the melt at about 80 K/ps, with springs to keep hot anions from pairing. r²SCAN then aged each by keeping whichever of over 100 local disturbances lowered it, and r²SCAN+rVV10 relaxed it to zero stress. Plain r²SCAN then relaxed its atoms once more. Each site is a random Si atom of a cell. The film only relaxes about the defect, and isn't melted or annealed with it, so an impurity that was there during growth may be bonded otherwise. Our plane-wave PAW DFT code relaxed each charge at fixed volume and spin, first in r²SCAN (500 eV) from distorted starts and from the neighbouring charges' structures, and then in HSE06 (450 eV) from the best of those, at the k-point (¼, ¼, ¼), with Γ too for the band edges. Spin–orbit coupling and zero-point motion are left out. Charged cells have Kumagai and Oba's correction, and vertical levels that of Gake et al., both in our own code, with the film's dielectric constants from perturbation theory in r²SCAN, at Γ in one to three of its cells.", "known_error": "In our tests, mostly on vacancies, H and main-group guests in oxides and nitrides, a site's thermodynamic level in HSE06 moved by 0.05 eV in VASP at the same structures (root mean square), by 0.2 in a cell four times as large, and by 0.2 with 60% more starts, which moved a mean of six sites by 0.1. Most hardly moved, and a few by 1 eV or more. Those starts moved HSE06's vertical levels by 0.4 eV, and formation energies in both HSE06 and r²SCAN by 0.2, apart from two sites in Si₃N₄. Where we compared them, HSE06's gaps of such cells lay from about 1.5 eV under measured ones (SiO₂ and AlN) to about 1 over (Nb₂O₅), so whether a level near an edge is in a real film's gap isn't settled.", "check_against_measurements": "In HSE06, eleven vertical levels in amorphous oxides were 0.9 eV from measured absorption, photoemission and detrapping energies (root mean square), which misses our bar of 0.6, though an absorption also has the attraction that these leave out. The error in a change was 1.2 eV, against 2.1 for predicting none. HSE06's thermodynamic levels in two silicate glasses failed against redox potentials in melts: under 80% of pairs were in order, and changes were worse than predicting none. A melt compensates each charge and these cells don't, and the errors follow the defect's charge, by about 1 eV for each unit.", "warnings": ["Some of these results are doubtful; see the notes after them."], "definitions": "A level is the Fermi level at which two relaxed charges are equal in energy, whatever barrier lies between them. A vertical level keeps the atoms of its first charge, and has no attraction between electron and hole. Each method's edges are its own highest filled and lowest empty levels of the same cell with nothing added. They can be tail states, and they and the film's own traps can lie on the miscoordinated atoms that a fast quench leaves. U is the level at which a charge gains an electron less that at which it loses one. It is given only at sites where every carrier is on or beside the defect, and the spin on the V changes in both steps with no bond between anions made or broken, so its mean needn't be the difference of the mean levels. A carrier counts as spread if under about half of it lies in a sphere of 15 atoms' volume. So small a cell can't hold a shallow, hydrogen-like state. A state with no unpaired electron is spin-restricted. Each method has its own state of each charge, which is the lowest that it found, except that one with a spread carrier has to be 0.7 eV lower to count, and one with a carrier trapped elsewhere 0.5 eV. Charges that weren't tried can be lower, as the film itself can trap further carriers. A bond is any contact within 0.45 Å of the covalent radii's sum that no third atom bridges at over 80°. Formation energies have the Fermi level at the method's own valence edge, and exchange atoms with bcc V and Si. They leave out what the glass itself gained, where undoing the defect shows a gain. If the V held all the change, its formal valence would be the charge plus 4. An atom's spin or share is that in its Voronoi cell.", "charges_tried": ["+1", "0", "−1", "−2"], "site": "5 of 6", "place_angstrom": [4.27, 1.99, 10.14], "bonds_of_the_Si_that_was_there_in_r2scan": "O at 1.61, O at 1.62, O at 1.62, O at 1.62 Å", "the_host_cells_atoms_by_number_of_bonds_in_r2scan": {"O": {"2": 72}, "Si": {"4": 36}}, "structure_before_relaxing_made_from_the_r2scan_host": {"lattice_angstrom": [[11.877, -0.06, -0.297], [-0.068, 11.385, -0.465], [-0.317, -0.476, 11.243]], "positions_angstrom": {"O1": [5.76, 6.25, 10.24], "O2": [6.48, -0.36, 7.38], "O3": [9.84, 4.15, 0.96], "O4": [4.8, 6.81, 7.69], "O5": [5.25, 3.54, -0.12], "O6": [11.4, 9.49, 7.95], "O7": [1.22, 1.02, 10.57], "O8": [0.94, 4.47, 8.99], "O9": [3.06, 2.71, 9.34], "O10": [4.76, 6.53, 3.7], "O11": [6.75, 5.13, 1.15], "O12": [8.39, 1.08, 6.36], "O13": [3.46, 5.29, 9.33], "O14": [11.2, 0.19, 5.59], "O15": [4.84, 10.05, 8.8], "O16": [8.43, 9.53, -0.23], "O17": [0.31, 7.93, 6.27], "O18": [10.52, 5.15, 7.31], "O19": [1.69, 4.62, 3.09], "O20": [1.73, 10.85, 5.32], "O21": [11.64, 9.66, 3.37], "O22": [7.74, 4.56, 10.16], "O23": [7.79, 10.16, 4.8], "O24": [3.38, 1.71, 6.04], "O25": [1.14, 8.69, 1.66], "O26": [3.09, -0.08, 7.99], "O27": [7.16, 10.96, 9.42], "O28": [11.54, 10.78, 1.01], "O29": [11.13, 3.67, 3.34], "O30": [5.88, 9.14, 3.41], "O31": [1.48, 3.14, 5.09], "O32": [8.21, 7.13, 0.59], "O33": [2.55, 6.49, 1.58], "O34": [5.38, 1.32, 9.15], "O35": [4.0, 4.14, 4.92], "O36": [0.9, 0.68, 3.74], "O37": [10.39, 8.42, 1.27], "O38": [9.08, 2.22, 2.79], "O39": [0.43, 2.06, 1.6], "O40": [10.5, 5.2, 9.89], "O41": [5.85, 4.47, 8.34], "O42": [8.43, 3.48, 5.41], "O43": [0.14, 6.98, 8.76], "O44": [8.76, 6.06, 5.4], "O45": [2.18, 11.55, 1.0], "O46": [9.72, 10.61, 9.69], "O47": [0.37, 5.49, 5.24], "O48": [2.37, 10.06, 9.78], "O49": [11.27, 2.87, 10.47], "O50": [2.61, 6.65, 6.09], "O51": [4.87, 4.12, 2.52], "O52": [2.78, 4.05, 7.15], "O53": [8.74, 4.79, 3.16], "O54": [9.83, 7.63, 7.18], "O55": [2.08, 3.88, 0.6], "O56": [8.58, 0.67, 0.89], "O57": [3.46, 8.61, 2.96], "O58": [8.94, 10.24, 7.17], "O59": [8.21, 9.15, 2.38], "O60": [2.93, 8.65, 7.65], "O61": [7.23, 0.16, 3.11], "O62": [4.5, 8.36, 5.51], "O63": [6.49, 4.88, 4.53], "O64": [12.04, 5.45, 0.88], "O65": [10.86, 0.6, 8.24], "O66": [10.53, 2.55, 6.63], "O67": [8.22, 3.13, 7.99], "O68": [8.02, 5.79, 7.86], "O69": [1.38, 7.4, 3.87], "O70": [1.12, 1.52, 7.31], "O71": [4.06, 1.26, -0.15], "O72": [6.72, 2.42, 1.75], "Si73": [2.38, 0.64, 6.76], "Si74": [1.17, 6.89, 5.38], "Si75": [8.08, 4.83, 4.62], "Si76": [5.0, 4.93, 3.92], "Si77": [8.91, 2.57, 6.63], "Si78": [0.38, 11.02, 4.43], "Si79": [1.68, 5.13, 1.58], "Si80": [2.34, -0.01, 11.17], "Si81": [4.96, 5.73, 8.9], "Si82": [11.41, 1.22, 6.86], "Si83": [0.97, 2.71, 0.21], "Si84": [2.16, 7.78, 2.51], "Si85": [0.64, 4.23, 4.26], "Si86": [2.52, 4.12, 8.73], "Si87": [3.27, 9.99, 8.44], "Si88": [7.87, 1.35, 2.16], "Si89": [11.62, 9.34, 1.76], "Si90": [11.41, 7.98, 7.39], "Si91": [5.91, 3.77, 1.33], "Si92": [10.19, 10.55, 8.15], "Si93": [8.62, 11.03, -0.79], "Si94": [7.47, 4.44, 8.57], "Si95": [5.99, -0.18, 8.91], "Si96": [4.7, 8.15, 3.91], "Si97": [9.28, 6.15, 6.92], "Si98": [3.75, 7.59, 6.74], "Si99": [-0.37, 5.43, 8.9], "Si100": [9.73, 3.69, 2.53], "Si101": [0.83, 0.6, 2.14], "Si102": [7.25, 6.03, -0.09], "Si103": [7.87, 10.96, 6.2], "Si104": [8.8, 8.56, 1.0], "Si105": [10.65, 4.21, 11.17], "Si106": [7.23, 10.04, 3.3], "Si107": [2.95, 3.27, 5.77], "V108": [4.27, 1.99, 10.14]}}, "gap_in_hse06_ev": 7.45, "gap_in_r2scan_ev": 6.3, "levels": [{"charges": "+1/0", "above_valence_edge_in_hse06_ev": 2.58, "below_conduction_edge_in_hse06_ev": 4.87, "above_valence_edge_in_r2scan_ev": 2.19}, {"charges": "0/−1", "above_valence_edge_in_hse06_ev": 4.71, "below_conduction_edge_in_hse06_ev": 2.74, "above_valence_edge_in_r2scan_ev": 4.16}, {"charges": "−1/−2", "above_valence_edge_in_hse06_ev": 7.63, "below_conduction_edge_in_hse06_ev": -0.18, "above_valence_edge_in_r2scan_ev": 6.77, "notes_on_hse06": ["Here it lies above the conduction edge, so charge −2 is at best metastable."]}], "vertical_levels": [{"from_charge": "+1", "to_charge": "0", "above_valence_edge_in_hse06_ev": 3.87, "below_conduction_edge_in_hse06_ev": 3.58}, {"from_charge": "0", "to_charge": "+1", "above_valence_edge_in_hse06_ev": 1.32, "below_conduction_edge_in_hse06_ev": 6.13}, {"from_charge": "0", "to_charge": "−1", "above_valence_edge_in_hse06_ev": 6.01, "below_conduction_edge_in_hse06_ev": 1.44}, {"from_charge": "−1", "to_charge": "0", "above_valence_edge_in_hse06_ev": 3.43, "below_conduction_edge_in_hse06_ev": 4.02}, {"from_charge": "−2", "to_charge": "−1", "above_valence_edge_in_hse06_ev": 5.83, "below_conduction_edge_in_hse06_ev": 1.62}], "u_by_charge_in_hse06_ev": {"0": 2.12, "−1": 2.92}, "states_in_hse06": [{"charge": "+1", "unpaired_electrons": 0, "lowest_of_the_charges_tried_at_fermi_levels": "below 2.58 eV", "formation_energy_in_r2scan_ev": -0.26, "correction_included_in_hse06_ev": 0.47, "bonds_of_the_added_V": "O at 1.67, O at 1.69, O at 1.70, O at 1.71 Å", "unpaired_electrons_tried_in_either_method": [0], "starts": {"HSE06": 1, "r²SCAN": 7}, "largest_force_ev_per_angstrom": 0.013, "relaxed_positions_of_atoms_that_moved_over_0.15_angstrom": {"Si95": [6.03, -0.33, 8.86]}}, {"charge": "0", "unpaired_electrons": 1, "carriers": "on or beside the defect", "lowest_of_the_charges_tried_at_fermi_levels": "above 2.58 eV and below 4.71 eV", "formation_energy_in_r2scan_ev": 1.93, "bonds_of_the_added_V": "O at 1.75, O at 1.77, O at 1.77, O at 1.79 Å", "atoms_with_most_spin": [{"atom": "V108", "spin": 0.91}], "unpaired_electrons_tried_in_either_method": [1], "starts": {"HSE06": 1, "r²SCAN": 9}, "largest_force_ev_per_angstrom": 0.028, "relaxed_positions_of_atoms_that_moved_over_0.15_angstrom": {"O2": [6.5, -0.63, 7.27], "O7": [1.36, 0.99, 10.64], "O15": [4.78, 9.91, 8.68], "O16": [8.58, 9.54, -0.16], "O23": [7.93, 10.17, 4.71], "O27": [7.15, 10.59, 9.3], "O34": [5.53, 1.1, 9.03], "O56": [8.35, 0.74, 0.71], "O59": [8.11, 9.03, 2.37], "O60": [2.78, 8.67, 7.61], "O71": [4.19, 1.09, -0.06], "Si95": [6.02, -0.43, 8.79]}}, {"charge": "−1", "unpaired_electrons": 2, "carriers": "on or beside the defect", "lowest_of_the_charges_tried_at_fermi_levels": "above 4.71 eV", "formation_energy_in_r2scan_ev": 6.09, "correction_included_in_hse06_ev": 0.34, "bonds_of_the_added_V": "O at 1.84, O at 1.87, O at 1.88, O at 1.90 Å", "atoms_with_most_spin": [{"atom": "V108", "spin": 1.81}], "unpaired_electrons_tried_in_either_method": [0, 2], "starts": {"HSE06": 1, "r²SCAN": 15}, "largest_force_ev_per_angstrom": 0.024, "relaxed_positions_of_atoms_that_moved_over_0.15_angstrom": {"O2": [6.54, -0.77, 7.23], "O3": [9.96, 4.04, 0.92], "O4": [4.68, 6.88, 7.77], "O7": [1.43, 0.94, 10.69], "O9": [2.86, 2.73, 9.26], "O12": [8.23, 1.05, 6.42], "O15": [4.78, 9.87, 8.62], "O16": [8.67, 9.6, -0.09], "O23": [7.99, 10.18, 4.66], "O26": [2.99, -0.02, 8.13], "O27": [7.16, 10.4, 9.26], "O30": [5.83, 9.25, 3.54], "O32": [8.29, 7.13, 0.45], "O34": [5.68, 1.05, 8.94], "O37": [10.4, 8.38, 1.49], "O38": [9.16, 2.07, 2.62], "O45": [2.22, 11.42, 1.1], "O49": [11.45, 2.81, 10.46], "O53": [8.82, 4.66, 3.11], "O56": [8.25, 0.78, 0.62], "O58": [9.06, 10.27, 7.08], "O59": [8.04, 8.97, 2.36], "O60": [2.73, 8.68, 7.61], "O71": [4.28, 1.02, 0.05], "O72": [6.72, 2.53, 1.92], "Si80": [2.53, -0.12, 11.31], "Si83": [1.15, 2.66, 0.24], "Si95": [6.05, -0.48, 8.76], "Si100": [9.81, 3.56, 2.47], "V108": [4.37, 1.88, 9.99]}}, {"charge": "−2", "unpaired_electrons": 3, "carriers": "on or beside the defect", "formation_energy_in_r2scan_ev": 12.86, "correction_included_in_hse06_ev": 1.45, "bonds_of_the_added_V": "O at 1.95, O at 1.96, O at 2.03, O at 2.29 Å", "atoms_with_most_spin": [{"atom": "V108", "spin": 2.71}], "unpaired_electrons_tried_in_either_method": [1, 3], "starts": {"HSE06": 1, "r²SCAN": 20}, "largest_force_ev_per_angstrom": 0.035, "relaxed_positions_of_atoms_that_moved_over_0.15_angstrom": {"O2": [6.6, -0.87, 7.07], "O3": [10.09, 3.85, 0.91], "O4": [4.61, 6.77, 7.81], "O5": [5.26, 3.71, -0.11], "O7": [1.6, 0.77, 10.69], "O8": [0.8, 4.69, 8.68], "O9": [2.3, 2.82, 9.74], "O10": [4.83, 6.55, 3.85], "O13": [3.31, 5.27, 9.47], "O14": [11.21, 0.39, 5.51], "O15": [4.81, 9.81, 8.41], "O17": [0.16, 7.81, 6.37], "O18": [10.3, 5.18, 7.34], "O21": [11.61, 9.85, 3.33], "O23": [8.1, 10.23, 4.56], "O26": [2.92, -0.13, 8.07], "O27": [7.13, 10.47, 9.13], "O28": [11.71, 10.9, 0.92], "O29": [11.22, 3.44, 3.37], "O30": [5.88, 9.19, 3.61], "O31": [1.56, 3.24, 5.23], "O32": [8.29, 7.13, 0.43], "O33": [2.57, 6.56, 1.75], "O34": [5.67, 1.03, 8.63], "O35": [4.1, 4.15, 5.05], "O36": [0.97, 0.82, 3.66], "O37": [10.4, 8.58, 1.29], "O38": [9.13, 2.02, 2.62], "O39": [0.93, 2.16, 1.45], "O40": [10.46, 4.97, 9.94], "O41": [5.69, 4.46, 8.39], "O43": [-0.22, 7.02, 8.93], "O45": [2.43, 11.38, 1.14], "O46": [9.63, 10.76, 9.62], "O47": [0.22, 5.47, 5.21], "O48": [2.58, 9.85, 9.91], "O49": [11.73, 2.84, 10.38], "O50": [2.48, 6.56, 6.14], "O52": [2.95, 3.88, 7.38], "O53": [8.9, 4.62, 3.09], "O54": [9.63, 7.66, 7.13], "O55": [2.43, 4.0, 0.77], "O56": [8.19, 0.77, 0.59], "O57": [3.45, 8.63, 3.12], "O58": [9.11, 10.29, 7.01], "O59": [8.03, 8.99, 2.27], "O60": [2.68, 8.6, 7.64], "O61": [7.19, 0.09, 2.94], "O62": [4.39, 8.32, 5.64], "O66": [10.43, 2.55, 6.74], "O67": [8.07, 3.18, 7.92], "O68": [7.79, 5.8, 7.74], "O69": [1.29, 7.48, 3.98], "O71": [4.49, 0.92, -0.02], "O72": [6.7, 2.55, 1.9], "Si75": [8.15, 4.73, 4.5], "Si78": [0.38, 11.2, 4.35], "Si79": [1.8, 5.14, 1.67], "Si80": [2.74, -0.2, 11.33], "Si81": [4.8, 5.69, 9.02], "Si83": [1.62, 2.78, -0.07], "Si86": [2.31, 4.13, 8.84], "Si88": [7.75, 1.35, 2.02], "Si89": [11.65, 9.49, 1.72], "Si90": [11.2, 7.96, 7.45], "Si93": [8.49, 11.02, -0.94], "Si94": [7.31, 4.46, 8.53], "Si95": [6.04, -0.49, 8.56], "Si97": [9.09, 6.17, 6.87], "Si98": [3.58, 7.54, 6.82], "Si99": [-0.59, 5.44, 8.91], "Si100": [9.86, 3.46, 2.47], "Si101": [1.08, 0.69, 2.04], "Si103": [7.98, 10.87, 6.03], "Si105": [10.91, 3.98, 11.16], "Si107": [3.04, 3.27, 5.9], "V108": [4.4, 1.9, 9.82]}}], "notes_on_the_results": {"warnings": ["HSE06 often shares a hole between two O in silica, as at five of our six sites of Al there, where spin resonance finds it on one."]}}